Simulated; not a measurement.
{"formula": "Li6ZnO4", "space_group": "P4_2/nmc", "property": "large polarons", "method": {"name": "r²SCAN, by Fröhlich's model and Feynman's solution of it, from the band masses, the Born charges and the vibrations at Γ", "program": "dft", "known_error": "In our tests on six simple semiconductors and halides, the electrons' coupling lay within 20% of the value that follows from measurements in five (listed by Devreese, arXiv:cond-mat/0004497) and was half of it in CuCl (whose measured phonon we took from memory), and holes, edges of d or f bands and compounds of Pb, Bi or Po weren't tested."}, "notes": ["Masses are in electron masses, at the polar phonons' energy from each band edge, and α is the Fröhlich coupling. The model leaves out short-range forces, which can trap a carrier whatever its α.", "The remaining notes are on the crystal's structure and ground state.", "The gap in r²SCAN is typically 20 to 30% too narrow, by our tests."], "values": {"electron_frohlich_coupling": 2.26, "electron_polaron_binding_meV": 180, "electron_polaron_mass_m_e": 0.97, "hole_frohlich_coupling": 5.68, "hole_polaron_binding_meV": null, "hole_polaron_mass_m_e": null, "mean_longitudinal_polar_phonon_meV": 77}, "structure": {"origin_choice": 2, "cell": {"a": 6.486, "c": 4.621}, "sites": [["Li", "4d", 0.25, 0.25, 0.2063], ["Li", "8f", 0.532, 0.468, 0.25], ["Zn", "2a", 0.75, 0.25, 0.75], ["O", "8g", 0.25, 0.0134, 0.4669]], "relaxed_in": "r²SCAN", "starting_structure": "a calculated one from the Materials Project"}, "ground_state": {"method": "r²SCAN", "program": "dft", "energy_above_hull_meV_per_atom": 0, "magnetic_order": "none"}, "notes_on_the_results": {"notes": ["ε∞ is 2.97 and ε₀ is 8.29, and 1/ε∞ − 1/ε₀, as a mean over directions, is 0.215. The longitudinal polar modes that screen most lie between 39 and 92 meV.", "Electrons, at Γ: the conductivity mass is 0.62, and α uses ⟨√m⟩² = 0.61. Summed over the polar modes, α is 2.26, and with a mean phonon of 77 meV the length √(ħ/2mω) is 9.0 Å. The polaron is bound by 180 meV, and its mass is 0.97.", "Holes, at Γ: the conductivity mass is 3.9, and α uses ⟨√m⟩² = 3.9. Summed over the polar modes, α is 5.68, and with a mean phonon of 78 meV the length √(ħ/2mω) is 3.6 Å. The polaron is bound by 488 meV, and its mass is 28. With the band's anisotropy, the coupling adds to the polaron's mass, to first order, as α = 6.57 would in a round band. By direction and band, the masses run from about 1.8 to 8.5 or more, so one mass stands for them only roughly. The polaron's binding and mass count as no value, since so strongly coupled a carrier may well trap itself and hop, which a large polaron's model doesn't describe. Many carriers would lie further from the edge than the band was followed, so the conductivity mass and the polaron's mass are rough.", "Each band within 0.12 eV of an edge is calculated out to 0.4 Å⁻¹ from it, and interpolated smoothly between the calculated directions. The conductivity mass is from the carriers' mean squared speed in those bands, by Boltzmann's weights. Their kT is set to two fifths of the phonons' energy, so that a parabolic band's current would be carried at that energy.", "For the coupling and the range of masses, a band is taken as a parabola in each direction, which understates α and the polaron's mass where it flattens further out. Where it doesn't reach the phonons' energy, the parabola is fitted where it comes nearest to that, and is rough. In the coupling, a split-off band counts by its Boltzmann factor at 300 K, or is left out if it's over 0.04 eV away and flat in some direction. A polaron's mass is the conductivity mass times the factor that Feynman's whole solution gives for the ellipsoid that best fits its band."]}, "run_times": {"this_property": ["r²SCAN DFPT Γ-point phonons, permittivity and Born charges with their ground state (22 atoms, 48 k-points, further k-points of its own for the field's response): 44 s on 4 vCPUs (AMD EPYC 9R45).", "r²SCAN single point with band energies (22 atoms, 48 k-points, bands at 49 k-points): 7 s on 16 vCPUs (AMD EPYC).", "Together these used 4.8 vCPU-minutes."]}}